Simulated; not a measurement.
{"formula": "BeCN2", "space_group": "I-4m2", "property": "point defect", "of": {"defect": "Sc on Be's site"}, "method": {"name": "HSE06 supercell at one k-point, with the atoms held where r²SCAN left them after a search in PBEsol, and corrected for its size", "program": "VASP 6.6.1, with our DFT code for the band gap and the permittivities, and pydefect 0.10.1 for the correction"}, "notes": ["Charges from +1 to −3 were calculated, in a supercell of 80 atoms whose images lie 9.5 Å apart. There, at one mean-value k-point, away from Γ, VASP relaxed 21 defect structures with PBEsol, and then, with r²SCAN, the best at each charge that the defect held. A relaxation stops, often at its first step in the second functional, once it is predicted to gain under 4 meV more in the first or 8 meV in the second, and that gain is counted. One that runs out of steps may have up to 50 meV left. The size correction (after Kumagai and Oba) uses a static permittivity of 4.4 to 10.4 by axis.", "VASP then ran HSE06 on five of the defect's structures and on the perfect cell, with the atoms held. Those are the states that were stable in r²SCAN or might become so, with any other spin that lay lowest in PBEsol but that neither of the two could hold, and the hybrid hasn't tested any other charge. The valence-band top is the perfect cell's highest level, moved by r²SCAN's step from its k-point to the true top, and the gap of 5.0 eV is HSE06's by our DFT code.", "Where Sc has a partly filled d or f shell, its levels are less sure, since its structures and spins come from semilocal functionals, and a hybrid too can misplace such a shell.", "Only the nearest neighbours are listed, so longer bonds may be left out.", "The remaining notes are on the crystal's structure and ground state.", "The gap in r²SCAN is typically 20 to 30% too narrow, by our tests."], "caution": "Some of these results are doubtful; see the notes after them.", "values": {"host_band_gap_eV": 5.01, "stable_charges": [1, 0, -1, -3], "transition_levels": [{"charges": "+1/0", "above_valence_band_eV": 3.14, "below_conduction_band_eV": 1.87}, {"charges": "0/-1", "above_valence_band_eV": 3.55, "below_conduction_band_eV": 1.46}, {"charges": "-1/-3", "above_valence_band_eV": 3.76, "below_conduction_band_eV": 1.24}]}, "structure": {"cell": {"a": 2.97, "c": 8.571}, "sites": [["Be", "2a", 0, 0, 0], ["C", "2c", 0, 0.5, 0.25], ["N", "4f", 0, 0.5, 0.1076]], "relaxed_in": "r²SCAN", "starting_structure": "a calculated one from the Alexandria database"}, "ground_state": {"method": "r²SCAN", "program": "our DFT code", "energy_above_hull_meV_per_atom": 57, "magnetic_order": "none"}, "notes_on_the_results": {"notes": ["As the Fermi level rises through the gap, the defect's charge goes from +1 to 0, then −1, then −3. (+1/0) lies 3.14 eV above the valence-band top and 1.87 eV below the conduction-band bottom. (0/−1) lies 3.55 eV above the valence-band top and 1.46 eV below the conduction-band bottom. (−1/−3) lies 3.76 eV above the valence-band top and 1.24 eV below the conduction-band bottom. It takes more than one electron at once (negative U), and there the charge −2 lies 0.84 eV higher.", "Counting from the valence-band top, the study from r²SCAN's energies, in the same gap, has (+1/0) at 3.04 eV; (0/−1) at 3.44 eV; (−1/−3) at 3.85 eV.", "At a charge of +1, it has 4 N at 2.07 Å, where Be had 4 N at 1.75 Å. At a charge of 0, with one unpaired electron and 69% of the atoms' spin on one Sc, it has 4 N at 2.13 to 2.19 Å and 2 C at 2.58 Å, where Be had 4 N at 1.75 Å and 2 C at 2.61 Å, and lies 0.3 Å off the site. At a charge of −1, it has 4 N at 2.06 to 2.24 Å and 2 C at 2.32 Å, where Be had 4 N at 1.75 Å, and lies 0.3 Å off the site. At a charge of −3, it has 4 N at 2.02 to 2.25 Å, where Be had 4 N at 1.75 Å, and lies 0.3 Å off the site, and 4 C atoms have moved 0.6 to 0.8 Å off their sites.", "HSE06 often makes so wide a gap too narrow, by a few tenths of an eV or, in the widest, by over 2 eV, so levels may lie further from one edge or both than is given, and one just inside the true gap may be missed.", "The remaining notes are on the crystal's structure and ground state.", "The crystal lies 57 meV per atom above another structure of this formula, one from our own calculations in space group Cmc2_1."], "on_the_method": {"known_error": "Twenty donors' levels were 0.13 eV from measured ones on average, but the eight deeper than 0.1 eV were 0.3 off and the worst 1.2."}}, "run_times": {"this_property": ["Our DFT code, r²SCAN single point (4 atoms, 243 k-points): 4 s on 4 vCPUs (AMD EPYC).", "Our DFT code, HSE06 single point with band energies (4 atoms, 147 k-points, bands at 4 k-points): 41 s on 16 vCPUs (AMD EPYC).", "Our DFT code, r²SCAN single point with band energies (4 atoms, 512 k-points, bands at 4 k-points): 4 s on 4 vCPUs (AMD EPYC).", "Our DFT code, r²SCAN DFPT Γ-point phonons, permittivity and Born charges with their ground state (4 atoms, 243 k-points, further k-points of its own for the field's response): 11 s on 4 vCPUs (AMD EPYC).", "pydefect, finite-size charge corrections, 26 runs: 2 to 7 s each on 4 vCPUs (AMD EPYC), summing to 2.1 min.", "Its runs, timed or not, include those on the perfect crystal, and the semilocal search for the defect's structures."]}}